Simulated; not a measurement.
{"formula": "Li8N2Se", "space_group": "I4_1md", "property": "point defect", "of": {"defect": "interstitial Li"}, "method": {"name": "r²SCAN supercell at one k-point, searched from several starting structures in PBEsol, corrected for its size, and set against HSE06's band edges", "program": "VASP 6.6.1, with our DFT code for the band edges and the permittivity, and pydefect 0.10.1 for the correction"}, "notes": ["Charges from +1 to −1 were calculated, in a supercell of 88 atoms whose images lie 9.9 Å apart. There, at one mean-value k-point, away from Γ, VASP relaxed six defect structures with PBEsol, and then, with r²SCAN, the best at each charge that the defect held. A relaxation stops, often at its first step in the second functional, once it is predicted to gain under 4 meV more in the first or 8 meV in the second, and that gain is counted. One that runs out of steps may have up to 50 meV left. The size correction (after Kumagai and Oba) uses a static permittivity of 18.5 to 18.6 by axis.", "Aligned by the mean electrostatic potential, HSE06's valence-band top lies 0.59 eV below r²SCAN's, and its conduction-band bottom 0.12 eV below r²SCAN's, whose gap is 2.53 eV with the supercell's settings. Unless it is said below, a deep level stays put while those edges move, so its depth changes by that edge's shift.", "Only its likeliest places were calculated, so a lower one may have been missed. Only the nearest neighbours are listed, so longer bonds may be left out. HSE06 often makes so wide a gap too narrow, by a few tenths of an eV or, in the widest, by over 2 eV, so levels may lie further from one edge or both than is given, and one just inside the true gap may be missed. The edges' error also passes into the formation energies of charged states, and of those with a shallow or localised carrier.", "The remaining notes are on the crystal's structure and ground state.", "The gap in r²SCAN is typically 20 to 30% too narrow, by our tests."], "structure": {"cell": {"a": 7.02, "c": 9.897}, "sites": [["Li", "4a", 0, 0, 0], ["Li", "4a", 0, 0, 0.4229], ["Li", "8b", 0, 0.1533, 0.1935], ["Li", "16c", 0.1881, 0.2353, 0.5584], ["N", "8b", 0, 0.2685, 0.3841], ["Se", "4a", 0, 0, 0.7349]], "relaxed_in": "r²SCAN", "starting_structure": "a calculated one from the Materials Project"}, "values": {"host_band_gap_eV": 3.0, "stable_charges": [1, 0], "transition_levels": [{"charges": "+1/0", "above_valence_band_eV": 2.99, "below_conduction_band_eV": 0.01, "kind": "shallow donor"}], "formation_energy_with_fermi_level_at_valence_band_top_eV": {"+1": -0.98, "0": 2.0}, "formation_energy_with_fermi_level_in_mid_gap_eV": 0.52, "growth_for_these_energies": {"favours_the_defect": "most", "chemical_potentials_from_elements_at_0_K_eV": {"Li": 0.0}, "in_equilibrium_with": ["elemental Li"]}, "opposite_growth": {"chemical_potentials_from_elements_at_0_K_eV": {"Li": -0.26}, "in_equilibrium_with": ["N₂ gas at 1000 K and 1 bar", "solid Li₂Se from the Materials Project"], "adds_to_formation_energy_eV": 0.26}}, "ground_state": {"method": "r²SCAN", "program": "our DFT code", "energy_above_hull_meV_per_atom": 0, "magnetic_order": "none"}, "notes_on_the_results": {"notes": ["The level (+1/0) is shallow: no deeper state of its electron was found by a search that began in PBEsol, and a hydrogen-like model with a calculated band mass of 0.36 free-electron masses binds it by roughly 0.014 eV.", "At a charge of +1, it has 2 Li at 2.05 to 2.09 Å, 2 N at 2.25 Å and 1 Se at 2.50 Å, and one Li atom has moved 1.0 Å away from it.", "N₂ is taken as no richer than at 1000 K and 1 bar, and all else is at 0 K. With the Fermi level less than 0.98 eV above the valence-band top its energy is below zero, so it would form until it had pushed the Fermi level back."], "on_the_method": {"known_error": "This sort of defect wasn't checked systematically, but donors' levels deeper than 0.1 eV were 0.4 eV from measured ones on average, and anion vacancies' 0.6 eV; formation energies were 0.5 eV off for Schottky and Frenkel pairs, nearly all in halides, and a like calculation of neutral oxygen vacancies was 0.8 eV off."}}, "run_times": {"this_property": ["Our DFT code, r²SCAN single point (22 atoms, 75 k-points): 10 s on 4 vCPUs (Intel Xeon).", "Our DFT code, HSE06 single point with band energies (22 atoms, 75 k-points, bands at 4 k-points): 1.8 min on 16 vCPUs (Intel Xeon).", "Our DFT code, r²SCAN single point with band energies (22 atoms, 75 k-points, bands at 4 k-points): 12 s on 4 vCPUs (Intel Xeon).", "Our DFT code, r²SCAN DFPT Γ-point phonons, permittivity and Born charges with their ground state (22 atoms, 75 k-points, further k-points of its own for the field's response): 41 s on 16 vCPUs (AMD EPYC).", "pydefect, finite-size charge corrections, 6 runs: 2 to 4 s each on 4 vCPUs (AMD EPYC), summing to 19 s.", "Its runs, timed or not, include those on the perfect crystal, and any on an element, but not those behind its hull of competing phases."]}}